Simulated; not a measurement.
{"formula": "PaHfMoO6", "space_group": "P-31c", "property": "band gap", "method": {"name": "HSE06, without phonons or spin–orbit coupling", "program": "our DFT code", "known_error": "In our one test on a magnet of a 4d or 5d metal HSE06's gap was about 2 eV wider than the measured one, and in 44 magnetic insulators of 3d metals it missed by 0.7 eV on average."}, "notes": ["Spin–orbit coupling, which is left out, may narrow this gap, as it does those of UO₃'s forms by 0.4 to 1.0 eV (Wei et al., 2025).", "Without it, HSE06's gaps for four of those are 0.3 to 1.3 eV wider than the measured ones.", "HSE06's band edges were sought on its k-mesh, at points where the ground state's bands lie at or near their edges, and where its own levels pointed to a narrower gap. So a place that symmetry doesn't fix is usually taken from those bands, and is only rough.", "Excitations within a partly filled d shell can absorb light far below this gap.", "An atomic sphere holds only a third to three quarters of a 4d or 5d ion's spin.", "Coordinates of k are in the reciprocal axes of the conventional cell.", "The remaining notes are on the crystal's structure and ground state.", "Few compounds of Pa have been made, so a missing competing phase is likelier than usual.", "In r²SCAN+U, our DFT code puts Mo₂O₃, of which our lists have no measured sample, 0.2 eV per Mo below a mixture of Mo and MoO₂, with the metal at its fitted energy. VASP, whose U acts on other orbitals, puts it 0.1 eV above. So the energy of a reaction in which trivalent Mo changes its valence is unsure by a few tenths of an eV per Mo, which can bear on the energy above the hull.", "The gap in r²SCAN+U may be too narrow, but a U on Mo or W can also open a gap in a crystal that is really a metal.", "r²SCAN+U can choose the wrong magnetic order, or give one to a crystal that really has none."], "caution": "Some of these results are doubtful; see the notes after them.", "values": {"band_gap_eV": 3.06, "gap_type": "indirect", "valence_top_at": "near k = (0.66, −0.31, 0.4)", "conduction_bottom_at": "L", "least_direct_gap_eV": 3.12, "least_direct_gap_at": "L", "band_gap_with_spin_orbit_eV": null, "sizes_of_the_largest_moments_within_atomic_spheres_μB": {"Mo": 1.84}}, "structure": {"cell": {"a": 5.593, "c": 8.717}, "sites": [["Pa", "2c", "1/3", "2/3", 0.25], ["Hf", "2d", "2/3", "1/3", 0.25], ["Mo", "2b", 0, 0, 0], ["O", "12i", 0.0134, 0.3424, 0.6291]], "relaxed_in": "r²SCAN+U (U = 2.7 eV on Mo)", "starting_structure": "a calculated one from the Alexandria database"}, "ground_state": {"method": "r²SCAN+U", "program": "our DFT code", "energy_above_hull_meV_per_atom": 165, "band_gap_eV": 2.6, "band_gap_with_spin_orbit_eV": 2.54, "magnetic_order": "antiferromagnetic"}, "notes_on_the_results": {"notes": ["HSE06 can hold up moments and open a false gap in a compound of a 4d or 5d metal that is really a metal, as many ruthenates and molybdates are.", "HSE06 with spin–orbit coupling isn't set up here for magnets. The change that the coupling makes in r²SCAN+U would leave a gap of 3.00 eV, but what it does to this partly filled shell there needn't hold in HSE06."]}, "run_times": {"this_property": ["Our DFT code, HSE06 single point with band energies (18 atoms, 48 k-points, bands at 5 k-points, spin-polarised): 4.8 min on 16 vCPUs (Intel Xeon).", "Our DFT code, PBEsol+U single point (18 atoms, 12 k-points, spin-polarised): 12 s on 4 vCPUs (Intel Xeon).", "Our DFT code, HSE06 single point (18 atoms, 48 k-points, spin-polarised): 2.4 min on 16 vCPUs (Intel Xeon).", "Together these used 2.0 vCPU-hours."]}}